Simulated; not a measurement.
{"formula": "La4RuSn3", "space_group": "Pmm2", "property": "magnetic ground state among collinear orders", "method": {"name": "r²SCAN", "program": "dft", "known_error": "On metals with no moment on V to Ni or in an f shell in our tests, it told rightly whether a magnet has a net moment or is an antiferromagnet in 4 of 7, gave moments to 7 of 18 that have no magnetic order, and made weak magnets' moments several times too large. Its competing phases and elements may have used any of our builds. Put on one zero, their energies agreed within 0.13 meV per atom in nine of ten, but about one magnetic run in fifty ended in another state."}, "notes": ["The moments are spins alone, and a site's is that within a sphere whose radius is about 0.4 of its atom's shortest bond.", "A label such as La2 counts that element's sites, in the structure's order.", "The values with spin–orbit coupling rest on a further run, with no atom moved and the spins started along c. All the others leave it out."], "caution": "Some of these results are doubtful; see the notes after them.", "structure": {"cell": {"a": 4.479, "b": 4.744, "c": 11.4}, "sites": [["La", "1a", 0, 0, 0], ["La", "1b", 0, 0.5, 0.4304], ["La", "1c", 0.5, 0, 0.6664], ["La", "1d", 0.5, 0.5, 0.1712], ["Ru", "1a", 0, 0, 0.202], ["Sn", "1b", 0, 0.5, 0.7223], ["Sn", "1c", 0.5, 0, 0.3667], ["Sn", "1d", 0.5, 0.5, 0.8914]], "relaxed_in": "r²SCAN", "starting_structure": "a calculated one from the Alexandria database"}, "values": {"magnetic_order": "ferromagnetic", "kind_of_order_is_decided_in_this_method": true, "net_moment_μB_per_formula_unit": 0.84, "magnetisation_T": 0.041, "site_moments_μB": {"La2": 0.13, "La3": 0.13, "La4": 0.03}, "spin_polarisation_at_fermi_level_percent": -7, "with_spin_orbit": {"net_spin_moment_μB_per_formula_unit": 0.77}, "without_it_on_the_same_k_points": {"net_spin_moment_μB_per_formula_unit": 0.77}, "list_of_orders": [{"order": "parallel spins", "energy_meV_per_magnetic_atom": -9.0}, {"order": "no moments", "energy_meV_per_magnetic_atom": 0}]}, "ground_state": {"method": "r²SCAN", "program": "dft", "energy_above_hull_meV_per_atom": 86}, "notes_on_the_results": {"notes": ["By their coarse meshes of k-points, the list's energies can be several meV off.", "The polarisation is averaged over about 0.1 eV, and is negative since it favours the minority spin.", "DFT often gives a metal weak moments that the real one lacks, so this one's may not be real.", "This is the lowest state found from eight collinear starts. The list's distances and energies, per magnetic atom, are from rougher runs with fewer k-points, on the structure relaxed from parallel spins. With the two compared states relaxed and with the full k-points, the best other state lies 9.3 meV per magnetic atom higher. The atoms that count as magnetic here are half of the La."]}}